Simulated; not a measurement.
{"what": "The passage of one Ti atom through monolayer 1H-MoS₂ with a vacancy of one Mo and three of its S neighbours (cut from the upper face).", "series": ["Metals through monolayer 1H-MoS₂ with a vacancy of one Mo and three of its S neighbours (cut from the upper face) (the metal changes)", "Ti through openings in monolayer 1H-MoS₂ (the opening changes)"], "method": "Plane-wave PAW DFT in our DFT code, with a smooth cutoff about 450 eV, Gaussian smearing of 0.01 eV, a dipole correction and a search for lower electronic states at each minimum and top. Structures, and every value that names no other method, are from r²SCAN+rVV10 on Γ alone, at its own lattice constant. The values of HSE06+rVV10, rev-vdW-DF2, RPBE are single points at those structures, and not their own minima or saddles. HSE06's rVV10 has our DFT code's own fitted damping. RPBE has no dispersion. Each value under energies includes the change that r²SCAN+rVV10 gave on a Γ-centred 3×3 k-mesh. The periodic cell is neutral, with one guest, and the sheet free-standing, with no substrate, metal film or field. Energies are static, with no zero-point or thermal terms, and with collinear spin and no spin–orbit coupling.", "search": "The learned potential PET-MAD-S 1.6 proposed the structures: it dropped the atom on up to ten spots of each face (or of one, where they're alike) and put it at 16 random places in the sheet, all within 2.4 Å of the defect's middle. The minima and tops given here were then relaxed in r²SCAN+rVV10, with every atom free and the cell fixed, the tops by a climbing elastic band. The atom was also dropped into the widest channel in r²SCAN+rVV10 itself. The path is the lowest over all those hops, which may be joined through copies by symmetry. Hops that looked far lower than the highest weren't climbed. No path was tried on which the atom stays behind in place of one of the sheet's, so a lower route may exist.", "lab_check": "The barriers are unchecked, as we found no measured one for a metal's passage through a known opening. Against related measurements, mostly on supported sheets or bulk crystals, r²SCAN+rVV10 missed two of our marks. Taking a top under the free atom's energy plus 0.3 eV as passable, it gave 4 of 5 reported outcomes (3 of them inferred with DFT's help), but not the only one that was blocked, Au at bilayer silica. For K on graphene it gave a binding 46% (0.46 eV) stronger, and a height just over 7% lower, than those on graphite, against marks of 25% and 7%. It met our marks on 6 bond lengths in graphene's holes (1.2% off on average; 4 are EXAFS fits of N-doped carbon powders) and on adatoms' sites and magnetism (5 of 6 right, but not Co's site).", "known_errors": "The search can miss a lower path or minimum. A second one, with other random starts and twice the effort, moved 5 of 58 random cases' barriers by over 0.1 eV: one down by 0.4 eV (53%), and four up by 8 to 14%. Another learned potential led DFT to a barrier over 0.1 eV lower in 2 of 27 (by 4 to 5%), and to such a deeper minimum in 1 of 28 (by 7% of its binding). Cells about twice as large moved 10 barriers by 0.05 eV on average (1.5% of their mean, but 45% of the smallest), and their binding energies by up to 7%, though the cases that depend most on the k-mesh weren't among them. In 4 cases VASP, on the same structures, differed by up to 0.02 eV in the barrier (at most 8%) and up to 0.13 eV in the binding energy (29% of that one).", "definitions": "A minimum counts if the guest has pulled none of the sheet's atoms from its place and lies within 3.2 Å of the defect's axis, or else only where no other was found. A landing is the lowest such one that an atom dropped from that side relaxed into, which can lie within the sheet, or at which the proposed paths stopped at over 2.1 Å from the middle on that side, if the way from there has the same top. A barrier is the path's top over that landing, so it leaves out the energy to get away again afterwards. The binding energy is the free atom's and the empty sheet's, less that of the deepest minimum that counts, which needn't lie on the path. A height is over the sheet's middle plane, as that lies about the atom. The solid metal is hcp Ti.", "empty_sheet": {"cell": "Mo26S51", "unstrained_lattice_constant_A": 3.172, "faces_are_alike": false, "widest_straight_channel_radius_to_the_nuclei_A": 1.73, "cell_moment_muB": {"r²SCAN+rVV10": 0.0, "HSE06+rVV10": 0.0, "rev-vdW-DF2": 0.0, "RPBE": 0.0}, "highest_filled_and_lowest_empty_level_from_the_upper_vacuum_eV": {"r²SCAN+rVV10": [-5.88, -4.88], "HSE06+rVV10": [-6.18, -4.74]}, "about": "This is the lowest form that was found from starts near the plain cut. One whose atoms have hopped to other sites could be lower.", "largest_move_as_the_opening_relaxed_A": 2.43, "rebuilt": "Its lowest form that was found, which is used here, has moved one S from a height of -1.6 to 0.8 Å."}, "free_atom_moment_muB": {"r²SCAN+rVV10": 4.0, "HSE06+rVV10": 2.0, "rev-vdW-DF2": 3.47, "RPBE": 3.67}, "outcome": "From above the atom relaxes as far as it does from below, so no barrier was found on the way in. What holds it back is the depth of its minimum. From below, another drop stopped further out, at a height of -2.5 Å and 2.7 eV higher in r²SCAN+rVV10, and the hop in from there wasn't climbed. In r²SCAN+rVV10 the opening holds the atom 4.6 eV more tightly than the perfect sheet does, so getting away costs more than passing.", "energies": {"barrier_from_above_eV": {"r²SCAN+rVV10": 0.0}, "barrier_from_below_eV": {"r²SCAN+rVV10": 0.0}, "binding_energy_eV": {"r²SCAN+rVV10": 7.03, "HSE06+rVV10": 6.88, "rev-vdW-DF2": 7.32, "RPBE": 6.7}, "deepest_minimum_over_the_solid_metal_eV": {"r²SCAN+rVV10": -2.15}, "deepest_minimum_over_an_adatom_on_the_perfect_sheet_eV": {"r²SCAN+rVV10": -4.59, "HSE06+rVV10": -4.66, "rev-vdW-DF2": -4.61, "RPBE": -4.62}}, "agreement": {"binding_energy": "The 4 functionals span 0.62 eV (9% of r²SCAN+rVV10's value), and agree on the sign."}, "landing_from_above": {"height_A": -0.17, "nearest_neighbours_A": {"S": [2.29, 2.31, 2.34], "Mo": [2.9, 3.0, 3.1, 3.19]}, "guest_hirshfeld_moment_muB": 0.41, "guest_bader_charge_e": 1.48, "largest_move_of_a_sheet_atom_A": 0.63, "cell_moment_muB": {"r²SCAN+rVV10": 2.0, "HSE06+rVV10": 2.0, "rev-vdW-DF2": 2.0, "RPBE": 2.0}, "highest_filled_and_lowest_empty_level_from_the_upper_vacuum_eV": {"r²SCAN+rVV10": [-5.97, -5.5], "HSE06+rVV10": [-6.26, -5.31]}}, "structures": {"about": "Cartesian positions in Å, from r²SCAN+rVV10, of the guest and of 24 of the sheet's atoms about its way.", "cell": [[14.276, 8.242, 0.0], [-14.276, 8.242, 0.0], [0.0, 0.0, 17.0]], "empty": ["Mo 3.17 0.05 -0.02", "S 4.70 -0.86 1.54", "S 4.72 -0.91 -1.57", "S -3.02 1.74 1.44", "S -3.20 1.85 -1.69", "S 1.18 -0.68 0.83", "Mo -1.60 2.76 -0.19", "S 0.07 1.60 -1.20", "S -1.56 4.50 1.46", "S -1.61 4.60 -1.66", "Mo 1.65 2.79 -0.08", "S 3.13 1.86 1.53", "S 3.20 1.80 -1.61", "S 1.57 4.56 1.51", "S 1.64 4.57 -1.62", "Mo -1.59 -2.82 -0.08", "S -0.04 -3.64 1.53", "S 0.04 -3.67 -1.61", "Mo 1.54 -2.77 -0.02", "S 3.09 -3.64 1.54", "S -4.68 -0.89 1.46", "S -4.79 -0.90 -1.66", "Mo -3.19 0.00 -0.19", "S -1.35 -0.86 -1.20"], "landing_from_above": ["Ti -0.05 0.22 -0.18", "Mo 3.13 0.02 0.00", "S 4.70 -0.86 1.57", "S 4.69 -0.91 -1.54", "S -2.98 1.74 1.44", "S -3.19 1.85 -1.68", "S 1.36 -0.78 1.39", "Mo -1.53 2.71 -0.19", "S 0.07 1.85 -1.78", "S -1.53 4.47 1.45", "S -1.60 4.58 -1.67", "Mo 1.56 2.75 -0.13", "S 3.09 1.86 1.50", "S 3.17 1.79 -1.60", "S 1.54 4.52 1.47", "S 1.62 4.58 -1.65", "Mo -1.57 -2.77 -0.08", "S -0.05 -3.64 1.53", "S 0.04 -3.66 -1.59", "Mo 1.54 -2.73 0.02", "S 3.09 -3.64 1.57", "S -4.65 -0.90 1.47", "S -4.76 -0.90 -1.65", "Mo -3.14 0.00 -0.16", "S -1.48 -0.93 -1.58"]}, "run_times": ["relaxation with r²SCAN+rVV10 in our DFT code (3 atoms): 6 s on 8 vCPUs (AMD EPYC).", "starting structures, relaxed by the learned potential PET-MAD-S 1.6 (77 atoms): 66 s on 4 vCPUs (AMD EPYC).", "r²SCAN+rVV10 relaxations in our DFT code, with searches for lower electronic states, 31 runs (77 to 78 atoms): 94 to 2,237 s each on 16 vCPUs (AMD EPYC).", "a search for resting places and paths, by the learned potential PET-MAD-S 1.6 (78 atoms): 254 s on 8 vCPUs (AMD EPYC).", "single points in our DFT code, with searches for lower electronic states, by r²SCAN+rVV10, rev-vdW-DF2, RPBE, 4 runs (1 to 78 atoms): 404 to 1,952 s each on 16 vCPUs (AMD EPYC).", "HSE06+rVV10 single point in our DFT code, started from r²SCAN+rVV10's, with searches for lower electronic states, 3 runs (77 to 78 atoms): 74 to 110 s each on one H200.", "HSE06+rVV10 single point in our DFT code, started from r²SCAN+rVV10's, with searches for lower electronic states (1 atoms): 15 s on one H100.", "r²SCAN+rVV10 single points of the free atom in our DFT code, from 2 starts of its spin, with searches for lower electronic states (1 atoms): 104 s on 8 vCPUs (AMD EPYC).", "rev-vdW-DF2 single points of the free atom in our DFT code, from 2 starts of its spin, with searches for lower electronic states (1 atoms): 72 s on 8 vCPUs (AMD EPYC).", "RPBE single points of the free atom in our DFT code, from 2 starts of its spin, with searches for lower electronic states (1 atoms): 42 s on 8 vCPUs (AMD EPYC).", "HSE06+rVV10 single points of the free atom in our DFT code, from 2 starts of its spin, with searches for lower electronic states (1 atoms): 213 s on 8 vCPUs (AMD EPYC).", "r²SCAN+rVV10 relaxation of the solid metal in our DFT code (2 atoms): 10 s on 8 vCPUs (AMD EPYC)."]}